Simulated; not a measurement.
{"formula": "NiTiO3", "space_group": "R-3", "property": "relaxed structure and ground state", "method": {"name": "r²SCAN+D4", "program": "dft", "in_general": "The crystal is relaxed with density functional theory in a plane-wave PAW code, using r²SCAN+D4, with spin. That is r²SCAN, a meta-GGA functional, with the D4 correction for dispersion forces. DFT starts from a learned potential's guess (PET-MAD or PET-OMat) where that lies near the starting structure, and from the starting structure too where the guess goes far. A few collinear magnetic orders are tried wherever a moment survives, and the relaxation keeps the starting symmetry unless such an order lowers it. All this is at 0 K, for perfectly ordered crystals, without zero-point energy, spin–orbit coupling or a Hubbard U. D4 adds an attraction between pairs of atoms, whose strength goes by their elements, their numbers of neighbours and their estimated charges, and a term for triples. For many elements the pairs' strength can change abruptly with the number of neighbours, which put steps of up to 40 meV per atom in the energies of their measured crystals as we scaled the cells. Such steps turned up with Be, Na, Mg, K, Ca, Cr, Mn, Fe, Co, Ni, Rb, Sr, Tc, Ru, Pd, In, Sn, Cs, Ba, Eu, Re, Os, Tl and Pb, though seldom with some of them. Smaller ones, of up to about 7 meV per atom, also turned up with some of the other elements, most often Mo and W."}, "notes": ["The dispersion term of r²SCAN+D4 can change abruptly with an atom's number of neighbours. As we scaled measured crystals' cells, this put steps of up to 12 meV per atom in the energies of some with Ni. We didn't check this crystal or its elements' references for such a step. One could make its cell and energy wrong."], "structure": {"cell": {"a": 5.015, "c": 13.683}, "sites": [["Ni", "6c", 0, 0, 0.1505], ["Ti", "6c", 0, 0, 0.3566], ["O", "18f", 0.0139, 0.6996, 0.2528]], "relaxed_in": "r²SCAN+D4", "starting_structure": "a measured one from the Crystallography Open Database", "before_relaxation": {"space_group": "R-3", "cell": {"a": 5.032, "c": 13.792}, "sites": [["Ni", "6c", 0, 0, 0.1494], ["Ti", "6c", 0, 0, 0.3555], ["O", "18f", 0.0178, 0.7027, 0.2545]]}}, "values": {"volume_Å3_per_atom": 9.93, "density_g_per_cm3": 5.17, "formation_energy_eV_per_atom": -2.522, "band_gap_eV": 2.36, "least_direct_gap_eV": 2.43, "magnetic_order": "antiferromagnetic", "net_spin_moment_μB_per_formula_unit": 0.0, "largest_atomic_spin_moment_μB": 1.62}, "measured": ["Measured at an unlisted temperature: a = 5.032 Å and c = 13.792 Å (Liferovich and Mitchell, Physics and Chemistry of Minerals, 2005; COD 9007389). The relaxed volume is 1.5% smaller. In the measured cell, the relaxed fractional coordinates put every atom within 0.03 Å of its measured place."], "notes_on_the_results": {"notes": ["Relaxed NiTiO₃: space group R-3, 10 atoms in the primitive cell, 9.93 Å³ per atom, 5.17 g/cm³", "Neighbours: Ni has 6 O (3 at 2.03 and 3 at 2.08 Å) [NiO₆ octahedron, angles 80 to 100°]. Ti has 6 O (3 at 1.86 and 3 at 2.10 Å) [TiO₆ octahedron, uneven bonds, angles 79 to 104°]. O has 2 Ti at 1.86 and 2.10 Å and 2 Ni at 2.03 and 2.08 Å. The shortest Ni–Ti distance is 2.82 Å, Ni–Ni 2.93 Å and Ti–Ti 2.96 Å.", "Formation energy: −2.522 eV per atom, from ferromagnetic fcc Ni (space group Fm-3m), ω-Ti (space group P6/mmm; r²SCAN+D4 puts this form 18 meV per atom lower than hcp Ti) and O₂ molecules.", "Magnetism: antiferromagnetic, with no net moment. Spins are parallel out to 2.93 Å, and opposed in all of the Ni–Ni pairs at 4.12 Å and in none at 5.02 Å. The spins form alternating (001) layers, 4.6 Å apart. The moments within atomic spheres, whose radii are about 0.4 of each atom's shortest bond and so grow with it, are Ni ±1.62, Ti ±0.04, O ±0.07 μB.", "This is the lowest state found from nine collinear starts. On the structure relaxed from parallel spins, rougher runs with fewer k-points give the states these energies in meV per Ni, by the share of Ni–Ni pairs that are opposed: this order (none at 2.93 Å and all at 4.12 Å), −5.0; all at 2.93 Å and all at 4.12 Å, −2.5; all at 2.93 Å and none at 4.12 Å, −2.3; 2/3 at 2.93 Å and none at 4.12 Å, −2.2; parallel, 0. With the full k-points, and relaxed only where that promised a gain, this state lies 5.0 meV per Ni below parallel spins. This order promised next to none, so its structure is the one to which the parallel start relaxed. The list leaves out further states, from −1.8 up.", "Band gap (r²SCAN+D4): 2.36 eV, indirect. The least direct gap is 2.43 eV. That is in the zone of the magnetic cell, which is twice as large as the crystal's primitive cell and folds its bands."]}, "run_times": {"this_calculation": ["r²SCAN+D4 single point, 10 runs: from 5 s (10 atoms, 4×4×4 k-mesh, light settings) to 44 s (10 atoms, 98 k-points, spin-polarised) on 4 vCPUs (Intel Xeon), summing to 3.5 min.", "r²SCAN+D4 single point, 3 runs (spin-polarised): from 26 s (20 atoms, 256 k-points) to 33 s (10 atoms, 432 k-points) on 16 vCPUs (Intel Xeon), summing to 86 s.", "r²SCAN+D4 relaxation (10 atoms, 98 k-points, spin-polarised, 8 steps): 25 s on 16 vCPUs (Intel Xeon).", "r²SCAN+D4 single point with band energies, 3 runs (20 atoms, 256 k-points, spin-polarised): from 12 s (bands at 15 k-points) to 27 s (bands at 46 k-points) on 16 vCPUs (Intel Xeon), summing to 52 s.", "Together these used 57 vCPU-minutes."]}}